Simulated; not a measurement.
{"formula": "SrZrF6", "space_group": "Cmme", "property": "large polarons", "method": {"name": "r²SCAN, by Fröhlich's model and Feynman's solution of it, from the band masses, the Born charges and the vibrations at Γ", "program": "dft", "known_error": "In our tests on six simple semiconductors and halides, the electrons' coupling lay within 20% of the value that follows from measurements in five (listed by Devreese, arXiv:cond-mat/0004497) and was half of it in CuCl (whose measured phonon we took from memory), and holes, edges of d or f bands and compounds of Pb, Bi or Po weren't tested."}, "notes": ["Masses are in electron masses, at the polar phonons' energy from each band edge, and α is the Fröhlich coupling. The model leaves out short-range forces, which can trap a carrier whatever its α.", "Here k is in the reciprocal vectors of the cell that is given.", "The remaining notes are on the crystal's structure and ground state.", "The gap of a halide in r²SCAN is typically 25 to 35% too narrow, by our tests."], "caution": "Some of these results are doubtful; see the notes after them.", "values": {"electron_frohlich_coupling": null, "electron_polaron_binding_meV": null, "electron_polaron_mass_m_e": null, "hole_frohlich_coupling": null, "hole_polaron_binding_meV": null, "hole_polaron_mass_m_e": null, "mean_longitudinal_polar_phonon_meV": null}, "structure": {"cell": {"a": 7.55, "b": 10.946, "c": 5.332}, "sites": [["Sr", "4g", 0, 0.25, 0.4531], ["Zr", "4a", 0.25, 0, 0], ["F", "8m", 0, 0.0764, 0.1543], ["F", "16o", 0.1888, 0.1281, 0.7385]], "relaxed_in": "r²SCAN", "starting_structure": "a calculated one from the Materials Project"}, "ground_state": {"method": "r²SCAN", "program": "dft", "energy_above_hull_meV_per_atom": 0, "magnetic_order": "none"}, "notes_on_the_results": {"notes": ["A vibration at Γ is too near zero to tell whether the crystal would distort. It lies at 20i cm⁻¹, and its kinetic energy is 100% F.", "ε∞ is 2.39. What follows is for the undistorted crystal, and leaves out any vibration that stays imaginary with the long wave's own field. By the others, 1/ε∞ − 1/ε₀, as a mean over directions, is 0.321. The longitudinal polar modes that screen most lie between 25 and 75 meV. Of all this, only ε∞ counts as a value.", "Electrons, at the zone-boundary point k = (0, 1, 0): the conductivity mass is 8.7, and α uses ⟨√m⟩² = 9.5. Summed over the polar modes, α is 17.23, and with a mean phonon of 48 meV the length √(ħ/2mω) is 2.9 Å. The polaron is bound by 1640 meV, and its mass is 18000. By direction and band, the masses run from about 6.6 to 26 or more, so one mass stands for them only roughly. The polaron's binding and mass are unsure, since so strongly coupled a carrier may well trap itself and hop, which a large polaron's model doesn't describe. None of these numbers for the electrons counts as a value, since the crystal may distort.", "Holes, at the zone-boundary point k = (0, 1, 0): the conductivity mass is 3.3, and α uses ⟨√m⟩² = 3.6. Summed over the polar modes, α is 10.62, and with a mean phonon of 48 meV the length √(ħ/2mω) is 4.7 Å. The polaron is bound by 707 meV, and its mass is 790. By direction and band, the masses run from about 2.1 to 7.0 or more, so one mass stands for them only roughly. The polaron's binding and mass are unsure, since so strongly coupled a carrier may well trap itself and hop, which a large polaron's model doesn't describe. None of these numbers for the holes counts as a value, since the crystal may distort."]}, "run_times": {"this_property": ["r²SCAN DFPT Γ-point phonons, permittivity and Born charges with their ground state (16 atoms, 54 k-points, further k-points of its own for the field's response): 24 s on 16 vCPUs (AMD EPYC).", "r²SCAN single point with band energies (16 atoms, 54 k-points, bands at 56 k-points): 6 s on 16 vCPUs (AMD EPYC).", "Together these used 8.0 vCPU-minutes."]}}